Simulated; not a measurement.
{"material": "amorphous Ti₀.₆Zr₀.₄O₂ on GaN", "family": "amorphous insulators on GaN and silicon carbide", "design": {"channel": "GaN", "host": "Ti", "guest": "Zr", "share": 0.4, "nitrogen": 0}, "what": "one cell of amorphous Ti₀.₆Zr₀.₄O₂", "formula": "Ti21Zr14O70", "method": "Quenched from the melt with the learned potential PET-MAD, which also gave the vibrations, and relaxed with its cell in r²SCAN (our DFT code). The gap with vibrations is from one snapshot, so its difference from the gap at rest is noisy. A gap is at Γ. It passes over one filled level for every 20 anions, and up to as many empty ones that are spread over fewer than ten atoms. The optical permittivity is from r²SCAN in VASP.", "check_against_measurements": {"summary": "Barriers for holes were compared with 18 photoemission values from three groups, mostly of simple oxides on GaN. A change of insulator within one group's values was 0.63 eV off, against 1.03 eV for predicting no change, but among the metal oxides alone it was hardly better than predicting no change. Barriers for electrons failed the same check (1.6 eV off, no better than no change), and oxynitrides, the interface's own dipole and the other properties are unchecked.", "properties": {"barrier for holes": {"bar": "missed, with an error in a change of 0.63 eV, where 0.5 was allowed and predicting no change gives 1.03", "least_change_taken_as_resolved": "0.65 eV"}}, "failed": {"barrier for electrons": "an error in a change of 1.63 eV, against a bar of 0.50 and 1.60 for predicting no change"}}, "known_limit": "Against 12 measured cases on GaN and SiC, ten of this method's conduction edges were within about 0.8 eV, as often high as low. MgO's was about 3 eV too low, and that of an oxide of Al and Ti 1.5 eV too high. So a change in the barrier for electrons between insulators was no better than predicting none.", "caveats": ["By our own rule, a cell is partly crystallised if its cations' strongest Bragg peak is over half a perfect crystal's. Glassy ones have 0.15 to 0.4 of it, and some lie between.", "The hybrid's gaps of these glasses can miss those of real films by about 2 eV either way. Silica's is 9.9 eV against a measured 8.9 (Afanas'ev and Stesmans, 2000), and MgO's barriers on GaN are 2.3 eV for holes and 0.1 for electrons, against a measured 1.2 and 2.8 (Supardan and colleagues, 2019)."], "quench_ps": 14.7, "partly_crystallised": false, "density_g_cm3": 4.171, "optical_permittivity_zz": 4.78, "gap_ev": {"r2scan": 3.454, "hse06": 4.564, "dielectric_dependent_pbe0": 4.94, "dielectric_dependent_pbe0_with_vibrations": 4.866}, "cations": {"Ti": {"anions_around": 5.381, "median_bond_angstrom": 1.919}, "Zr": {"anions_around": 6.214, "median_bond_angstrom": 2.131}}, "largest_force_left_ev_angstrom": 0.031, "structure_from_learned_potential": {"lattice_angstrom": [[11.083, 0.0, 0.0], [0.0, 11.083, 0.0], [0.0, 0.0, 11.083]], "sites_fractional": [["O", 0.2992, 0.3557, 0.9242], ["Ti", 0.0102, 0.1544, 0.9646], ["Zr", 0.5316, 0.177, 0.1574], ["O", 0.1182, 0.7778, 0.0033], ["Ti", 0.1677, 0.5448, 0.56], ["Ti", 0.7066, 0.2526, 0.6547], ["O", 0.3314, 0.4328, 0.7274], ["O", 0.701, 0.9136, 0.9067], ["O", 0.6719, 0.2686, 0.2265], ["O", 0.4581, 0.5854, 0.269], ["O", 0.6475, 0.0727, 0.0592], ["O", 0.8629, 0.2606, 0.6334], ["O", 0.4927, 0.2712, 0.6383], ["Zr", 0.6816, 0.8886, 0.0946], ["O", 0.6727, 0.4149, 0.6596], ["Zr", 0.822, 0.7595, 0.3424], ["Ti", 0.0368, 0.2169, 0.2992], ["Zr", 0.5953, 0.7706, 0.8353], ["Ti", 0.0281, 0.876, 0.5965], ["Ti", 0.7075, 0.4446, 0.8652], ["O", 0.1298, 0.8219, 0.4751], ["O", 0.5001, 0.8513, 0.6963], ["O", 0.459, 0.0495, 0.5535], ["O", 0.0031, 0.8457, 0.2682], ["O", 0.1842, 0.5565, 0.9027], ["Ti", 0.4916, 0.1983, 0.4764], ["Zr", 0.8587, 0.6471, 0.7456], ["O", 0.5163, 0.1023, 0.3319], ["O", 0.7802, 0.4084, 0.4031], ["Zr", 0.4294, 0.7246, 0.1677], ["O", 0.3499, 0.0966, 0.1675], ["O", 0.9008, 0.6073, 0.2671], ["O", 0.9755, 0.3648, 0.2634], ["O", 0.8636, 0.4758, 0.826], ["O", 0.8864, 0.1371, 0.3261], ["Zr", 0.2679, 0.2403, 0.065], ["O", 0.9975, 0.7864, 0.7377], ["Ti", 0.933, 0.9858, 0.212], ["Zr", 0.6911, 0.5254, 0.5024], ["O", 0.0824, 0.4674, 0.6732], ["O", 0.2574, 0.7702, 0.2136], ["O", 0.5445, 0.7774, 0.0156], ["O", 0.7462, 0.7253, 0.1526], ["Zr", 0.3632, 0.4403, 0.3057], ["Ti", 0.7637, 0.2573, 0.3538], ["O", 0.5347, 0.8676, 0.2306], ["O", 0.0738, 0.3105, 0.9844], ["O", 0.8856, 0.7063, 0.9358], ["O", 0.2094, 0.5151, 0.2185], ["Ti", 0.3766, 0.5353, 0.8821], ["O", 0.2985, 0.9279, 0.7931], ["O", 0.3132, 0.9574, 0.3689], ["O", 0.2524, 0.6709, 0.6262], ["O", 0.3533, 0.6138, 0.0353], ["O", 0.9941, 0.1269, 0.1246], ["Ti", 0.7654, 0.9296, 0.6065], ["O", 0.3389, 0.2294, 0.4177], ["Ti", 0.4341, 0.4313, 0.588], ["Zr", 0.5041, 0.9235, 0.4052], ["O", 0.4451, 0.2017, 0.9957], ["O", 0.433, 0.6653, 0.8049], ["O", 0.9161, 0.0133, 0.5937], ["Ti", 0.4093, 0.7163, 0.6231], ["O", 0.4249, 0.7784, 0.476], ["O", 0.6676, 0.9242, 0.4816], ["O", 0.6587, 0.265, 0.8331], ["O", 0.7192, 0.0659, 0.7056], ["O", 0.0325, 0.9939, 0.8705], ["O", 0.1165, 0.0377, 0.301], ["O", 0.1286, 0.013, 0.6402], ["Ti", 0.28, 0.1115, 0.3125], ["Zr", 0.1405, 0.388, 0.8277], ["Ti", 0.4264, 0.0105, 0.7187], ["O", 0.7425, 0.7995, 0.7078], ["O", 0.5148, 0.4444, 0.8847], ["O", 0.6819, 0.6753, 0.4028], ["O", 0.3201, 0.1501, 0.7513], ["O", 0.0293, 0.5597, 0.0932], ["O", 0.6827, 0.6127, 0.8232], ["O", 0.8507, 0.1465, 0.9137], ["O", 0.8349, 0.5871, 0.5838], ["O", 0.7329, 0.467, 0.0258], ["O", 0.1907, 0.2507, 0.2337], ["Ti", 0.989, 0.8441, 0.9333], ["Ti", 0.1914, 0.0476, 0.8021], ["Ti", 0.177, 0.6286, 0.0529], ["Zr", 0.8453, 0.596, 0.0792], ["O", 0.296, 0.4616, 0.489], ["O", 0.0784, 0.2339, 0.457], ["O", 0.6708, 0.205, 0.4884], ["O", 0.4157, 0.3296, 0.1797], ["O", 0.8889, 0.8209, 0.5076], ["O", 0.7818, 0.9305, 0.2584], ["Ti", 0.7032, 0.0856, 0.8798], ["Ti", 0.043, 0.5133, 0.2709], ["O", 0.5079, 0.5797, 0.5904], ["O", 0.509, 0.3879, 0.4388], ["Ti", 0.1687, 0.8689, 0.3259], ["O", 0.1922, 0.11, 0.9649], ["Zr", 0.4527, 0.2683, 0.8304], ["Zr", 0.0151, 0.1666, 0.6091], ["O", 0.0782, 0.5619, 0.4258], ["O", 0.8957, 0.9178, 0.059], ["O", 0.5253, 0.0767, 0.8238], ["O", 0.0863, 0.2162, 0.7694]]}, "structure_after_r2scan": {"lattice_angstrom": [[11.014, -0.025, 0.042], [-0.025, 11.15, -0.058], [0.042, -0.058, 11.029]], "sites_fractional": [["O", 0.2906, 0.3503, 0.9035], ["Ti", 0.0035, 0.1491, 0.976], ["Zr", 0.5306, 0.1794, 0.1577], ["O", 0.1244, 0.7789, 0.9939], ["Ti", 0.1719, 0.5609, 0.5832], ["Ti", 0.7269, 0.2491, 0.6631], ["O", 0.2911, 0.4746, 0.7114], ["O", 0.7073, 0.9112, 0.9053], ["O", 0.6707, 0.2766, 0.2086], ["O", 0.4681, 0.5877, 0.2686], ["O", 0.6436, 0.0677, 0.0591], ["O", 0.8814, 0.2594, 0.6245], ["O", 0.4505, 0.2865, 0.64], ["Zr", 0.6901, 0.89, 0.0936], ["O", 0.6755, 0.4052, 0.6644], ["Zr", 0.8181, 0.754, 0.348], ["Ti", 0.0139, 0.2202, 0.2903], ["Zr", 0.608, 0.7612, 0.8317], ["Ti", 0.0343, 0.8724, 0.5942], ["Ti", 0.7082, 0.4418, 0.8637], ["O", 0.1343, 0.8335, 0.4681], ["O", 0.51, 0.851, 0.6989], ["O", 0.4511, 0.0529, 0.555], ["O", 0.0107, 0.8151, 0.2585], ["O", 0.1849, 0.5532, 0.9192], ["Ti", 0.4799, 0.2056, 0.4865], ["Zr", 0.8808, 0.6248, 0.7408], ["O", 0.548, 0.1187, 0.3394], ["O", 0.7605, 0.3965, 0.4015], ["Zr", 0.4444, 0.7222, 0.1624], ["O", 0.3484, 0.108, 0.1773], ["O", 0.8916, 0.5983, 0.2792], ["O", 0.9911, 0.378, 0.2912], ["O", 0.8706, 0.4557, 0.8293], ["O", 0.8677, 0.1644, 0.3528], ["Zr", 0.2693, 0.2477, 0.0612], ["O", 0.0064, 0.7819, 0.7387], ["Ti", 0.948, 0.9574, 0.1981], ["Zr", 0.6816, 0.5182, 0.5051], ["O", 0.0553, 0.5227, 0.6988], ["O", 0.2655, 0.7637, 0.1988], ["O", 0.5594, 0.7716, 0.014], ["O", 0.7489, 0.7258, 0.1584], ["Zr", 0.3688, 0.4462, 0.3056], ["Ti", 0.7259, 0.2472, 0.3582], ["O", 0.5407, 0.8728, 0.2291], ["O", 0.0569, 0.3079, 0.9803], ["O", 0.8915, 0.6952, 0.9341], ["O", 0.2138, 0.519, 0.2298], ["Ti", 0.3668, 0.5378, 0.8777], ["O", 0.3002, 0.9216, 0.8013], ["O", 0.3124, 0.9653, 0.3587], ["O", 0.2508, 0.6973, 0.6234], ["O", 0.362, 0.6115, 0.0345], ["O", 0.9683, 0.1264, 0.1364], ["Ti", 0.7713, 0.923, 0.6069], ["O", 0.3407, 0.231, 0.4014], ["Ti", 0.4134, 0.4414, 0.5896], ["Zr", 0.5069, 0.9357, 0.4021], ["O", 0.4416, 0.1975, 0.9952], ["O", 0.4364, 0.6663, 0.805], ["O", 0.9242, 0.0075, 0.5898], ["Ti", 0.415, 0.7241, 0.6221], ["O", 0.4313, 0.79, 0.4769], ["O", 0.6698, 0.92, 0.4809], ["O", 0.6606, 0.2615, 0.8371], ["O", 0.7319, 0.0617, 0.7081], ["O", 0.031, 0.9935, 0.8719], ["O", 0.1083, 0.0131, 0.2718], ["O", 0.134, 0.0087, 0.6471], ["Ti", 0.2542, 0.1164, 0.3115], ["Zr", 0.1155, 0.3968, 0.8292], ["Ti", 0.427, 0.0048, 0.7211], ["O", 0.7553, 0.7955, 0.7083], ["O", 0.5045, 0.441, 0.8652], ["O", 0.6787, 0.6696, 0.4091], ["O", 0.3238, 0.1386, 0.7585], ["O", 0.0348, 0.5746, 0.1105], ["O", 0.6933, 0.6032, 0.8127], ["O", 0.851, 0.1452, 0.9135], ["O", 0.8303, 0.5787, 0.582], ["O", 0.7279, 0.4766, 0.0243], ["O", 0.1702, 0.2412, 0.2154], ["Ti", 0.9959, 0.8325, 0.9158], ["Ti", 0.1934, 0.0413, 0.8086], ["Ti", 0.1837, 0.6378, 0.0651], ["Zr", 0.8473, 0.5955, 0.0872], ["O", 0.2856, 0.4675, 0.4842], ["O", 0.1016, 0.1876, 0.4325], ["O", 0.6546, 0.2075, 0.5171], ["O", 0.4096, 0.3363, 0.1723], ["O", 0.8935, 0.8142, 0.5093], ["O", 0.7976, 0.9303, 0.2604], ["Ti", 0.704, 0.0791, 0.88], ["Ti", 0.0482, 0.5284, 0.2905], ["O", 0.5044, 0.5827, 0.5904], ["O", 0.5046, 0.3919, 0.4438], ["Ti", 0.1738, 0.8631, 0.3137], ["O", 0.1847, 0.1127, 0.97], ["Zr", 0.4575, 0.2615, 0.8322], ["Zr", 0.0283, 0.1588, 0.5958], ["O", 0.0832, 0.5801, 0.4453], ["O", 0.8985, 0.9056, 0.0499], ["O", 0.5316, 0.0761, 0.819], ["O", 0.1029, 0.2362, 0.7436]]}, "run_times": ["r²SCAN and HSE06 on the channel's crystal in our DFT code (4 atoms): 11 s on 16 vCPUs (Intel Xeon).", "melt, quench and vibrations of the glass with PET-MAD, 6 runs (105 atoms): 2,243 to 2,755 s each on 4 vCPUs (AMD EPYC).", "r²SCAN relaxation of the glass in our DFT code, 6 runs (105 atoms): 144 to 437 s each on 16 vCPUs (AMD EPYC, Intel Xeon).", "levels of the glass in our DFT code, once with HSE06 and twice with dielectric-dependent PBE0, 6 runs (105 atoms): 324 to 544 s each on 16 vCPUs (AMD EPYC, Intel Xeon).", "melt and quench of the insulator on the channel with PET-MAD, 10 runs (282 atoms): 797 to 4,370 s each on 16 vCPUs (AMD EPYC, Intel Xeon).", "r²SCAN relaxation of the stack in our DFT code, 10 runs (372 atoms): 378 to 1,005 s each on 16 vCPUs (AMD EPYC, Intel Xeon)."]}